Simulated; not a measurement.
{"formula": "GdBi2O4I", "space_group": "P4/mmm", "property": "lattice thermal conductivity", "of": {"temperature_K": 600}, "method": {"name": "the phonons' Boltzmann equation with three-phonon, four-phonon and isotope scattering but none by spins, and wave-like tunnelling between branches, on forces from r²SCAN", "program": "The DFT code, phono3py 4.13 and FourPhonon 1.3, with our own scripts for the force constants", "known_error": "In our test of r²SCAN near 300 K on 7 crystals with such strongly damped phonons, it was typically a factor of 1.4 from the measured value, and mostly too low. None of those was a metal or a magnet, or held hydrogen."}, "notes": ["The conductivity is a mean over directions, for the perfect lattice as it is at 0 K, whether or not that survives to this temperature.", "The force constants were fitted to the forces in 48 randomly displaced supercells, with Born charges found by perturbation theory with PBEsol, on the crystal as relaxed in that.", "The forces are those of the antiferromagnetic state that was calculated, at 0 K. Heat that the spins carry is left out, and so is their scattering of phonons. That scattering would lower the lattice's part, above all where the spins are disordered. In our test at 300 K, MnF₂, MnO and MnTe, and NiO and Fe₂O₃ with a U, came out at 0.7 to 1.4 times their measured conductivities, but Cr₂O₃ at 3.4 times.", "The strongest bonds set the cubic forces' share, which says little of a loosely held atom.", "The carriers' medians are weighted by the heat that each mode carries, and that of the free path needn't be the product of the other two. These medians follow whichever modes still carry the heat, so more scattering can raise them.", "The carriers' speed along a direction is only its part that way, and the figures that name no direction are of the mean.", "Branches are counted from the lowest at each wavevector.", "The phonons' mesh has 1,125 wavevectors, and a listed mode's share of the heat is that of all its equivalent wavevectors together. The modes nearest Γ also stand for the longer waves that the mesh misses, so their shares, and those of the lowest frequencies, depend on the mesh. The four-phonon rates are sampled at random, so the lifetime and share of a mode that is scattered mostly that way can be far off.", "Tunnelling between branches is in the conductivity, and is left out of the shares of the heat and of the medians.", "The heat capacity and the diffusivity too are the vibrations' alone.", "Wavevectors q are in the reciprocal axes of the conventional cell.", "The vibrations are calculated without spin–orbit coupling, which can shift them with such heavy atoms.", "The remaining notes are on the crystal's structure and ground state.", "The gap in r²SCAN is typically 20 to 30% too narrow, by our tests.", "With spin–orbit coupling a gap in r²SCAN is usually too narrow, so it needn't be nearer the real one than the gap without.", "r²SCAN can choose the wrong magnetic order, or give one to a crystal that really has none."], "caution": "Some of these results are doubtful; see the notes after them.", "structure": {"cell": {"a": 3.936, "c": 9.703}, "sites": [["Gd", "1a", 0, 0, 0], ["Bi", "2h", 0.5, 0.5, 0.256], ["O", "4i", 0, 0.5, 0.1448], ["I", "1b", 0, 0, 0.5]], "relaxed_in": "r²SCAN", "starting_structure": "a measured one from the Crystallography Open Database"}, "values": {"conductivity_W_per_m_K": 2.7, "conductivity_by_axis_W_per_m_K": {"a": 3.7, "b": 3.7, "c": 0.72}, "isotopically_pure_conductivity_W_per_m_K": 2.7, "conductivity_in_100_nm_grains_W_per_m_K": 2.3, "conductivity_by_axis_within_one_100_nm_grain_W_per_m_K": {"a": 3.1, "b": 3.1, "c": 0.55}, "frequency_below_which_heat_is_carried_in_100_nm_grains_cm-1": {"50%": 69, "90%": 308}, "percent_of_heat_by_the_lowest_three_branches_in_100_nm_grains": 50, "lattice_thermal_diffusivity_mm2_per_s": 1.3, "isochoric_heat_capacity_MJ_per_m3_K": 2.12, "heat_carriers": {"median_free_path_nm": 7.8, "median_speed_km_per_s": 1.9, "median_lifetime_ps": 4.7, "percent_of_heat_capacity_that_carries_half_the_heat": 3.5}, "heat_carriers_along_the_best_direction": {"median_speed_km_per_s": 1.7, "median_lifetime_ps": 4.4, "percent_of_heat_capacity_that_carries_half_the_heat": 2.6}, "heat_carriers_along_the_worst_direction": {"median_speed_km_per_s": 1.5, "median_lifetime_ps": 20, "percent_of_heat_capacity_that_carries_half_the_heat": 0.09}, "frequency_below_which_heat_is_carried_cm-1": {"50%": 58, "90%": 291}, "percent_of_heat_by_frequency_cm-1": {"0 to 50": 44, "50 to 100": 34, "100 to 150": 7, "150 to 200": 1, "200 to 250": 1, "250 to 300": 4, "300 to 350": 5, "over 350": 4}, "percent_of_heat_by_branch": {"1": 15, "2": 25, "3": 18, "4": 5, "5": 5, "6": 5, "7 to 24": 28}, "modes_that_carry_the_most_heat": [{"branch": 2, "at": "q = (1/15, 0, 0)", "equivalent_wavevectors": 4, "frequency_cm-1": 17, "speed_km_per_s": 2.8, "lifetime_ps": 68, "percent_of_heat": 3.7}, {"branch": 3, "at": "q = (1/15, 0, 0)", "equivalent_wavevectors": 4, "frequency_cm-1": 24, "speed_km_per_s": 4.2, "lifetime_ps": 27, "percent_of_heat": 3.3}, {"branch": 1, "at": "q = (1/15, 0, 1/5)", "equivalent_wavevectors": 8, "frequency_cm-1": 18, "speed_km_per_s": 1.9, "lifetime_ps": 43, "percent_of_heat": 2.2}, {"branch": 3, "at": "q = (1/15, 1/15, 1/5)", "equivalent_wavevectors": 8, "frequency_cm-1": 39, "speed_km_per_s": 3.7, "lifetime_ps": 11, "percent_of_heat": 1.8}, {"branch": 3, "at": "q = (1/15, 1/15, 0)", "equivalent_wavevectors": 4, "frequency_cm-1": 37, "speed_km_per_s": 4.1, "lifetime_ps": 16, "percent_of_heat": 1.7}, {"branch": 2, "at": "q = (1/15, 0, 1/5)", "equivalent_wavevectors": 8, "frequency_cm-1": 21, "speed_km_per_s": 2.4, "lifetime_ps": 20, "percent_of_heat": 1.6}, {"branch": 3, "at": "q = (1/15, 0, 1/5)", "equivalent_wavevectors": 8, "frequency_cm-1": 29, "speed_km_per_s": 3.3, "lifetime_ps": 10, "percent_of_heat": 1.5}, {"branch": 2, "at": "q = (2/15, 1/15, 0)", "equivalent_wavevectors": 8, "frequency_cm-1": 30, "speed_km_per_s": 2.5, "lifetime_ps": 24, "percent_of_heat": 1.5}], "heat_capacity_weighted_anharmonic_linewidth_percent_of_frequency": 7.1, "cubic_forces_at_classical_thermal_displacements_percent_of_harmonic": 22, "four_phonon_percent_of_heat_carrying_phonons_scattering": 20, "tunnelling_percent_of_conductivity": 11}, "ground_state": {"method": "r²SCAN", "program": "dft", "energy_above_hull_meV_per_atom": 0, "magnetic_order": "antiferromagnetic"}, "notes_on_the_results": {"notes": ["The conductivity would be 39% higher without four-phonon scattering, and 1% lower in the relaxation-time approximation.", "Our own correction for the longest sound waves, which phono3py's mesh samples poorly, gives 7% of the conductivity.", "The grains' walls are taken to scatter every phonon. The conductivity in grains includes 0.31 W/(m K) of tunnelling, which was calculated again with the walls' scattering added to the modes' widths. The values by axis within one grain include tunnelling.", "Tunnelling isn't calculated again for the mean values without four-phonon scattering and with one isotope of each element, but is held at 0.31 W/(m K).", "By the fitted force constants, the lowest optical mode at Γ is 55 cm⁻¹, moving the atoms mostly perpendicular to c, with 83% of its kinetic energy on I and 14% on Bi; and the lowest mode of the waves that double the cell, at Z, is 24 cm⁻¹, moving the atoms mostly perpendicular to c, with 69% of its kinetic energy on Bi and 23% on Gd. Under 40 cm⁻¹ the fit can be off by tens of cm⁻¹, and can hide a weak instability. A mode can be low because its atoms are heavy, so these shares needn't show which atom is held most loosely.", "At 600 K its phonons are strongly damped. Heat then also shifts their frequencies, which is left out, and can change the value by a third or more.", "A separate calculation of its harmonic spectrum, by frozen waves, found no imaginary mode at its own wavevectors."]}, "run_times": {"this_property": ["Drawing of randomly displaced supercells: 1 s on 4 vCPUs (Intel Xeon).", "r²SCAN single point, 52 runs (spin-polarised): from 31 s (64 atoms, 6 k-points) to 86 s (80 atoms, 2×2×2 k-mesh) on 16 vCPUs (AMD EPYC), summing to 42 min.", "PBEsol single point (16 atoms, 36 k-points, spin-polarised): 11 s on 4 vCPUs (AMD EPYC).", "PBEsol relaxation (16 atoms, 36 k-points, spin-polarised, 7 steps): 19 s on 4 vCPUs (AMD EPYC).", "PBEsol relaxation (16 atoms, 128 k-points, spin-polarised, 2 steps): 9 s on 16 vCPUs (AMD EPYC).", "PBEsol single point with band energies, 2 runs (16 atoms, 128 k-points, spin-polarised): 10 s (bands at 26 k-points) and 14 s (bands at 43 k-points) on 16 vCPUs (AMD EPYC).", "PBEsol DFPT permittivity and Born charges with their ground state (16 atoms, 75 k-points, further k-points of its own for the field's response, spin-polarised): 56 s on 16 vCPUs (AMD EPYC).", "phono3py and FourPhonon, phonon Boltzmann transport with three-phonon scattering and randomly sampled four-phonon processes, after a fit of force constants to given forces (8 atoms, 1,125 three-phonon q-points): 2.3 min on 16 vCPUs (Intel Xeon).", "Together these used 12 vCPU-hours."]}}